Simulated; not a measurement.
{"film": "amorphous In–Ga–Zn oxide (In:Ga:Zn = 4:1:1)", "defect": "one N in place of an O", "series": "N atoms in place of O in amorphous In–Ga–Zn oxide (In:Ga:Zn = 4:1:1), from site to site", "method": "Plane-wave PAW DFT in our DFT code, at the one k-point (¼, ¼, ¼) and at the film's own fixed lattice. r²SCAN found the structures, with the middle of a smooth cutoff at 330 eV in the searches and then at 540 eV. HSE06, DD-PBE0 and HISS are single points at those structures, at 510 eV. DD-PBE0 has 1/ε∞ = 0.257 of exact exchange, by the film's calculated ε∞, and HISS is a double range-separated hybrid. An even number of electrons was relaxed without spin, and then tested for a lower magnetic state in r²SCAN, but not in the hybrids. \"HSE06, relaxed\" is no single point, but has each structure converged again in HSE06. At each charge DFT relaxed starting structures about the site. Where a first round of those gave a form of the wanted sort, with an even number of electrons, a learned potential proposed more. The lowest form of that sort was taken, which needn't be the lowest in the cell. Where hops were searched, it then settled, step by step, into any lower minimum that it reaches with its charge kept, either over less than 0.2 eV or, if that minimum is no hop away, by a way no higher than its lowest hop. The film wasn't annealed about it. At −1 it's the ion N³⁻ at the chosen O's site, or within 2.5 Å of it. At 0 that N has one hole, and at +1 it's bonded to a neighbouring O, wherever the two then lie. A lone N with two holes, or one that is bonded to several O, wasn't searched. A single hole counts as trapped if two atoms have at least 0.45 of its spin in r²SCAN, by Hirshfeld's moments. r²SCAN tends to spread a hole, and to distort the film too little about it. It may find none where a hybrid would, and the hybrids' single points may bind one too weakly. That, or a missed form, would make the correlation energy U too low. A formation energy has the Fermi level at the same method's conduction edge, counts N from ½N₂ and O from ½O₂ at rest, and has Kumagai and Oba's correction for a charge's images. A level (q/q′) is the Fermi level at which those charges' lowest forms tie. Unless they say otherwise, levels are counted from the same method's conduction edge in the perfect cell, with its atoms at rest, so a positive one is in the band. The valence edge is that cell's highest filled level, and a level under it means that the holes would rather be in the band. Two charges' forms may lie at different places, and what is calculated from both then includes the energy of that move. The edges are from a 2×2×2 mesh through Γ. Electrons that spread over more than a quarter of the atoms are the band's, and give no value. Atoms' charges and spins, lengths and harmonic wavenumbers are r²SCAN's, the last with all but the defect's own atoms held. A free energy adds the ideal gases, those atoms' modes and an O₂'s spin states, less the chosen O's three modes for each O of the film that those atoms include or replace, and no other change in the film's vibrations or edges. To see whether the glass itself had relaxed, each of r²SCAN's forms was undone and relaxed, which can miss a gain. A form one hop away wasn't, and may include one. It's the end of a hop that was recorded, and others may end lower. In, Ga and Zn count as bonded to O, F or N within 2.65, 2.35 and 2.5 Å, and to Cl within 0.35 more. Two anions are bonded within 2.1 Å, or 2.3 with Cl. A metal's count of O leaves out an added O₂. Its bond to O is broken or made if it passes that length by 0.15 Å on both sides. Coordinates are in Å from the middle of the defect's anions, or from the O that has most of a lone hole, as are a form's distances to the chosen site and to other forms. The film's change leaves out any atom that is added or taken out, with its bonds.", "film's_making": "The film is modelled by 7 cubic, periodic and stoichiometric cells of 174 atoms, with no surface and no hydrogen of their own. A learned potential cooled each from a melt, at 10 K/ps from 1,900 to 700 K, at no pressure. 1 more of this film's cells was dropped for beginning to crystallise. r²SCAN relaxed the cells to zero pressure, though a cube keeps a shear stress of about 1 GPa, and aged them: it put a vacancy (neutral, and +2) or a proton at each O, or a hydride beside each metal atom, relaxed, undid that and relaxed again, and kept any form that was over 0.04 eV lower with no O–O or metal–metal bond. A wider search can still find lower ones. A sputtered or ALD film isn't made so, and its structure may differ.", "known_errors": "At 30 sites of ten such defects in three compositions, r²SCAN's search was repeated with up to twice the starts and other random shakes. Of their 55 forms, 51 kept their energy within 0.05 eV. The other four differed by 0.3 to 0.5 eV (20 to 35% of r²SCAN's mean gap), two each way, so a search can miss a lower form. In cells four times as large, relaxed again in r²SCAN at the lower cutoff and with no new search, 55 formation energies moved by 0.13 eV, and 39 levels by 0.12 (root mean squares; both about 9% of that gap). Those of charged added O, of two holes and of two trapped electrons moved by up to 0.5. At the same structures, 16 r²SCAN levels differed in VASP by 0.04 eV, and 47 formation energies by 0.08 (root mean squares; 3 and 6% of that gap). From each method's conduction edge, 27 two-electron levels of added O, and of N, F or Cl in an O's place, lay on average 0.60 eV higher in r²SCAN than in the RPA with G₀W₀'s edge, and 0.42 higher in HSE06 (20 and 14% of G₀W₀'s gap). DD-PBE0's and HISS's differed from the RPA's by 2 and 4% of it (root mean squares).", "lab_check": "No energy or level of this defect in an amorphous film was compared with a measurement, so those and their trends with composition are unchecked. In crystals, the enthalpies of making Zn₃N₂, GaN and InN from their metals' oxides and N₂, with O₂ given off, were compared with measured ones, at 298 K and with r²SCAN's harmonic modes. HSE06's were 8% too low (0.39 eV for each N; a root mean square), which misses our bar of 0.2 eV, DD-PBE0's 8%, r²SCAN's 6% and HISS's 3%. HSE06's changes between metals were off by 22% of the measured changes, within our bar of 50%. In crystalline ZnO, the (0/−1) level's depth under the conduction edge was compared with a measured optical threshold. HSE06's was 45% too shallow (0.95 eV), which misses our bar of 0.3 eV, r²SCAN's 72%, DD-PBE0's 30% and HISS's 27%, though a threshold can overstate a level's depth. There HSE06 puts most of the neutral form's hole on N, as is observed. The level's change between oxides is unchecked. HSE06's gap of amorphous InGaZnO₄ is 21% under measured ones, and DD-PBE0's and HISS's are 8 to 9% over.", "cell": {"atoms": "In48 Ga12 Zn12 O102", "side_Å": 13.05, "film's_density_g/cm³": 6.37}, "site": "cell 4, site 133 (In3), an O that was chosen at random, apart from its cell's others, though its defect then led to a lower form of the cell", "that_O_in_the_perfect_film": {"its_metals_(and_how_many_O_each_has)": "In at 2.04 Å (5 O), In at 2.09 Å (6 O), In at 2.12 Å (6 O)", "Bader_charge_e": -1.27, "electron's_potential_energy_over_the_mean_at_O_eV": 0.47, "atoms_within_3.5_Å_of_it_xyz": "O 0.00 0.00 0.00; In 1.29 1.27 0.95; In 0.41 -1.76 -1.05; In -1.62 0.06 1.37; O -0.06 1.28 2.60; O 1.58 -0.57 -2.41; O 1.74 -2.40 0.56; O -1.26 -1.42 -2.35; O 1.54 2.49 -0.82; O -0.52 -1.51 2.62; O -2.30 1.99 1.03; O -3.07 -0.96 0.22; O -1.03 -3.20 -0.06; O 2.48 0.00 2.30; In 1.30 1.61 -2.68"}, "cell's_gap_eV": {"r²SCAN": 1.25, "HSE06": 2.27, "DD-PBE0": 3.03, "HISS": 3.2, "HSE06, relaxed": 2.33}, "calculated_static_permittivity_in_the_correction": 14.0, "charges": [{"charge": "+1", "starting_structures": "34", "it_is": "N bonded to an O", "bonds": ["O–N at 1.479 Å"], "its_anions": [{"atom": "O", "its_metals_(and_how_many_O_each_has)": "In at 2.14 Å (5 O), In at 2.48 Å (6 O)", "Bader_charge_e": -0.86}, {"atom": "N", "its_metals_(and_how_many_O_each_has)": "In at 2.15 Å (4 O), In at 2.19 Å (5 O), In at 2.19 Å (5 O)", "Bader_charge_e": -0.84}], "from_the_chosen_site_Å": 1.1, "film's_change": {"furthest_move": "O by 2.57 Å", "move_over_0.5_Å": "5 O and 1 In", "bonds_broken": "5 In–O, 2 Ga–O and 3 Zn–O", "bonds_made": "6 In–O, 1 Ga–O and 1 Zn–O"}, "atoms_within_3.5_Å_xyz": "O -0.22 0.42 -0.57; N 0.22 -0.42 0.57; In 1.54 0.84 -1.70; In 1.64 0.67 1.76; In 0.68 -2.41 -0.23; In -1.32 -0.55 2.13; O 1.80 -1.38 -1.77; O 2.19 1.93 0.02; O -1.04 -2.27 -1.55; O -1.98 1.39 1.89; In -1.76 2.09 -1.55; O -2.74 -1.65 1.00; O 0.01 1.67 -2.97; O 0.30 0.64 3.42", "its_own_atoms'_wavenumbers_cm⁻¹": [798, 582, 548, 435, 290, 247], "highest_filled_Kohn–Sham_level,_where_it's_over_the_valence_edge_and_lies_at_the_defect,_from_the_conduction_edge_eV": {"r²SCAN": -0.53, "HSE06": -1.43, "DD-PBE0": -2.18, "HISS": -2.28, "HSE06, relaxed": -1.38}, "formation_energy_eV": {"r²SCAN": 4.71, "HSE06": 4.83, "DD-PBE0": 5.18, "HISS": 5.52, "HSE06, relaxed": 4.86}, "of_which_the_images'_correction_in_r²SCAN_eV": 0.05, "to_add_for_a_free_energy_eV": {"against": "1 bar of N₂ and 0.2 bar of O₂"}}, {"charge": "0", "starting_structures": "10, of which 2 shared their charge with a band, or had no bond to hold it", "its_anions": [{"atom": "N", "its_metals_(and_how_many_O_each_has)": "In at 2.09 Å (4 O), In at 2.13 Å (5 O), In at 2.15 Å (5 O)", "Bader_charge_e": -1.08, "spin": 0.83}], "atoms_with_at_least_0.1_of_the_hole's_spin": [{"atom": "N", "its_metals_(and_how_many_O_each_has)": "In at 2.09 Å (4 O), In at 2.13 Å (5 O), In at 2.15 Å (5 O)", "Bader_charge_e": -1.08, "spin": 0.83, "is_the_defect's_own_atom": true}], "from_the_chosen_site_Å": 0.15, "film's_change": {"furthest_move": "In by 0.09 Å"}, "atoms_within_3.5_Å_xyz": "N 0.00 0.00 0.00; In 1.26 1.41 0.88; In 0.40 -1.71 -1.19; In -1.71 0.19 1.29; O 1.70 -2.32 0.48; O -0.09 1.42 2.56; O -0.56 -1.40 2.53; O 1.53 -0.44 -2.53; O -1.31 -1.28 -2.44; O 1.46 2.61 -0.92; O -3.15 -0.84 0.12; O -2.34 2.13 0.94; O -1.08 -3.11 -0.16; O 2.45 0.11 2.23", "formation_energy_eV": {"r²SCAN": 4.6, "HSE06": 4.6, "DD-PBE0": 4.6, "HISS": 4.64, "HSE06, relaxed": 4.59}}, {"charge": "−1", "starting_structures": "20", "it_is": "a nitride ion", "its_anions": [{"atom": "N", "its_metals_(and_how_many_O_each_has)": "In at 2.08 Å (4 O), In at 2.15 Å (5 O), In at 2.24 Å (5 O), In at 2.33 Å (4 O)", "Bader_charge_e": -1.51}], "from_the_chosen_site_Å": 0.42, "film's_change": {"furthest_move": "In by 0.64 Å", "move_over_0.5_Å": "1 In"}, "atoms_within_3.5_Å_xyz": "N 0.00 0.00 0.00; In 1.25 1.03 1.30; In 0.26 -2.01 -0.71; In -1.65 -0.14 1.51; In 0.94 1.02 -1.87; O 1.48 -1.04 -2.20; O 1.71 2.40 -0.47; O -1.40 -1.76 -2.09; O -0.17 1.04 2.91; O 1.62 -2.67 0.89; O -2.43 1.78 1.32; O -0.61 -1.74 2.85; O -3.17 -1.20 0.47; O -0.72 1.75 -2.94", "its_own_atoms'_wavenumbers_cm⁻¹": [637, 470, 381], "highest_filled_Kohn–Sham_level,_where_it's_over_the_valence_edge_and_lies_at_the_defect,_from_the_conduction_edge_eV": {"r²SCAN": -0.73, "HSE06": -1.56, "DD-PBE0": -2.3, "HISS": -2.34, "HSE06, relaxed": -1.65}, "formation_energy_eV": {"r²SCAN": 4.64, "HSE06": 4.5, "DD-PBE0": 4.2, "HISS": 4.45, "HSE06, relaxed": 4.44}, "of_which_the_images'_correction_in_r²SCAN_eV": 0.09, "to_add_for_a_free_energy_eV": {"against": "1 bar of N₂ and 0.2 bar of O₂"}}], "between_the_charges'_forms_in_r²SCAN_Å": {"+1 and 0": 1.2, "+1 and −1": 0.8, "0 and −1": 0.6}, "levels_from_the_conduction_edge_eV": {"(+1/−1)": {"r²SCAN": -0.04, "HSE06": -0.16, "DD-PBE0": -0.49, "HISS": -0.54, "HSE06, relaxed": -0.21}, "(+1/0)": {"r²SCAN": -0.12, "HSE06": -0.23, "DD-PBE0": -0.58, "HISS": -0.88, "HSE06, relaxed": -0.26}, "(0/−1)": {"r²SCAN": 0.04, "HSE06": -0.1, "DD-PBE0": -0.4, "HISS": -0.2, "HSE06, relaxed": -0.15}}, "those_levels_over_the_valence_edge_eV": {"(+1/−1)": {"r²SCAN": 1.22, "HSE06": 2.11, "DD-PBE0": 2.54, "HISS": 2.66, "HSE06, relaxed": 2.12}, "(+1/0)": {"r²SCAN": 1.14, "HSE06": 2.04, "DD-PBE0": 2.45, "HISS": 2.32, "HSE06, relaxed": 2.07}, "(0/−1)": {"r²SCAN": 1.3, "HSE06": 2.18, "DD-PBE0": 2.63, "HISS": 3.0, "HSE06, relaxed": 2.18}}, "correlation_energy_U,_the_second_electron's_level_less_the_first's_eV": {"r²SCAN": 0.16, "HSE06": 0.13, "DD-PBE0": 0.18, "HISS": 0.68, "HSE06, relaxed": 0.11}, "stablest_of_these_charges_at_the_conduction_edge,_before_any_hop": {"r²SCAN": "0", "HSE06": "−1", "DD-PBE0": "−1", "HISS": "−1", "HSE06, relaxed": "−1"}, "those_methods_agree_on_it": false, "notes": ["Adding this defect and undoing it lowered the cell by 0.30 eV in r²SCAN, so the search began again from the lower cell, in which the chosen O may have moved, and all values are counted from that.", "At charge +1, a lower form was kept from the search before that. Its film's change may include the difference between the two cells."], "note_on_the_runs": "A run of rough relaxations has up to four, with the time of all and the steps of the longest.", "run_times": ["rough r²SCAN relaxations of a search, in our DFT code, 73 runs (174 atoms): 77 to 3,139 s each on 4 vCPUs (AMD EPYC, Intel Xeon).", "relaxations with a learned potential, and not DFT, 4 runs (174 atoms): 3 to 8 s each on one shared H100.", "r²SCAN relaxation and single point, in our DFT code, 4 runs (174 atoms): 177 to 266 s each on 8 vCPUs (AMD EPYC).", "single points in HSE06, DD-PBE0, HISS, with the search for lower states, in our DFT code, 3 runs (174 atoms): 58 to 107 s each on one H100.", "HSE06 relaxation and single point, in our DFT code, 4 runs (174 atoms): 26 to 43 s each on one H100.", "r²SCAN force constants by finite differences, in our DFT code, 3 runs (174 atoms): 180 to 335 s each on 8 vCPUs (AMD EPYC).", "the molecule N₂ in each method, with its modes, in our DFT code (2 atoms): 248 s on 8 vCPUs (Intel Xeon).", "the molecule O₂ in each method, in our DFT code (2 atoms): 58 s on one H200.", "rough r²SCAN relaxations of a search, in our DFT code (174 atoms): 46 s on 8 vCPUs (AMD EPYC).", "single points in HSE06, DD-PBE0, HISS, with the search for lower states, in our DFT code (174 atoms): 677 s on 16 vCPUs (AMD EPYC).", "single points in r²SCAN, HSE06, DD-PBE0, HISS, with the search for lower states, in our DFT code (174 atoms): 152 s on one H100.", "single points in HSE06, with the search for lower states, in our DFT code (174 atoms): 41 s on one H100.", "r²SCAN relaxation and single point, in our DFT code (174 atoms): 15 s on one H200."]}